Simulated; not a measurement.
{"formula": "Au4GeP10", "space_group": "R3m", "property": "Mössbauer parameters", "of": {"nucleus": "197Au"}, "method": {"name": "r²SCAN", "program": "dft", "known_error": "Those of linear gold(I) were 11 to 38% too small, and those of square-planar gold(III) up to 1.9 mm/s off, most of all where the measured one is near zero."}, "notes": ["Spin–orbit coupling is left out, which can move the gradients at and beside Au. In our tests it moved some heavy elements' by next to nothing, and Bi's in Bi₂Se₃ by over half."], "structure": {"cell": {"a": 7.347, "c": 18.295}, "sites": [["Au", "3a", 0, 0, 0], ["Au", "9b", 0.132, 0.868, 0.4663], ["Ge", "3a", 0, 0, 0.5824], ["P", "3a", 0, 0, 0.1296], ["P", "9b", 0.1613, 0.8387, 0.3302], ["P", "9b", 0.1713, 0.8287, 0.8338], ["P", "9b", 0.1737, 0.8263, 0.9533]], "relaxed_in": "r²SCAN", "starting_structure": "a guess, made by putting other elements into a structure that a learned potential had relaxed, and scaling its cell"}, "values": {"sites": {"Au1": {"isomer_shift_mm_per_s": null, "quadrupole_splitting_mm_per_s": -0.29, "Vzz_1e21_V_per_m2": -2.72, "asymmetry": 0, "Vzz_axis": "along c (towards a neighbouring P)"}, "Au2": {"isomer_shift_mm_per_s": null, "quadrupole_splitting_mm_per_s": 1.21, "Vzz_1e21_V_per_m2": 10.9, "asymmetry": 0.56, "Vzz_axis": "towards a neighbouring Ge"}}}, "ground_state": {"method": "r²SCAN", "program": "dft", "energy_above_hull_meV_per_atom": 35, "magnetic_order": "none"}, "notes_on_the_results": {"notes": ["The parameters are for atoms at rest. Velocities are for the γ ray of 77.3 keV. The splitting has the sign of eQVzz, for the ground level's tabulated quadrupole moment Q of +547 mb (Stone, IAEA, INDC(NDS)-0833, 2021). A site's number counts its element's sites in the structure's order.", "At Au1 the isomer shift comes out as +1.80 mm/s.", "At Au2 the isomer shift comes out as +0.78 mm/s.", "By Löwdin's projections in the DFT code, Au1's d orbitals hold 9.60 electrons, and dxy + dx²−y² − (dxz + dyz)/2 − dz² is 0.00, with z along the axis of Vzz; Au2's d orbitals hold 9.61 electrons, and dxy + dx²−y² − (dxz + dyz)/2 − dz² is +0.04, with z along the axis of Vzz. These counts move charge from anions to cations, so they compare only between sites with like neighbours, and to about 0.03 electron. A positive imbalance makes Vzz more positive, but uneven p orbitals, which aren't counted, often outweigh it.", "The isomer shift is against a source in Pt, from the density at the nucleus by a straight line that is fitted to the measured shifts of 12 sites. It misses those by nearly a fifth of their range, so the shift isn't given as a value."]}, "run_times": {"this_property": ["r²SCAN single point with electric field gradients (15 atoms, 9×9×9 k-mesh): 46 s on 4 vCPUs (Intel Xeon).", "r²SCAN single point with electric field gradients on a coarser k-mesh as a check (15 atoms, 7×7×7 k-mesh): 58 s on 4 vCPUs (Intel Xeon).", "r²SCAN single point (15 atoms, 7×7×7 k-mesh): 18 s on 16 vCPUs (AMD EPYC).", "Together these used 12 vCPU-minutes."]}}